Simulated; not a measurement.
{"formula": "Pd2PtBi6", "space_group": "P-31m", "property": "relaxed structure and formation energy", "method": {"name": "r²SCAN+rVV10", "program": "dft"}, "notes": ["A learned potential took the relaxation's first steps, and DFT finished it. No distortion of lower symmetry was looked for, except any that an order of spins or orbitals brings, so the crystal may be unstable against one.", "The hull is built from a list of measured and predicted phases of these elements, in the same method. Most of those were relaxed by a learned potential and then loosely by DFT, which in a few left the potential's cell as it was.", "In our tests the cohesive energies of 22 transition metals missed by 0.4 eV per atom on average, and a compound carries its elements' errors in proportion.", "Without spin–orbit coupling, which lowers free atoms of Tl, Pb, Bi and Po, the cohesive energy is too high.", "The states at the Fermi level are averaged over about 0.1 eV.", "The formation energy is relative to fcc Pd (ferromagnetic in r²SCAN+rVV10, unlike the real metal; the moments lower that metal by about 10 meV per Pd atom), fcc Pt and rhombohedral Bi.", "Our list of phases has no other structure of this formula, so none was compared."], "structure": {"cell": {"a": 7.055, "c": 5.555}, "sites": [["Pd", "2c", "1/3", "2/3", 0], ["Pt", "1b", 0, 0, 0.5], ["Bi", "6k", 0.3547, 0, 0.2756]], "relaxed_in": "r²SCAN+rVV10", "before_relaxation": {"source": "a calculated one from the Alexandria database", "space_group": "P-31m", "cell": {"a": 7.095, "c": 5.728}, "sites": [["Pd", "2c", "1/3", "2/3", 0], ["Pt", "1b", 0, 0, 0.5], ["Bi", "6k", 0.3575, 0, 0.2786]]}}, "values": {"formation_energy_eV_per_atom": -0.171, "energy_above_hull_meV_per_atom": 68, "cohesive_energy_eV_per_atom": 3.54, "band_gap_eV": 0.0, "states_at_fermi_level_per_eV_per_atom": 0.48, "unenhanced_sommerfeld_coefficient_mJ_per_K2_per_mol_of_atoms": 1.14, "density_g_per_cm3": 11.53, "volume_Å3_per_atom": 26.6, "magnetic_order": "none", "formation_energy_with_spin_orbit_eV_per_atom": -0.128, "band_gap_with_spin_orbit_eV": 0.0, "states_at_fermi_level_with_spin_orbit_per_eV_per_atom": 0.44, "dimensions_of_bonding": 3, "is_polar": false, "nearest_neighbours_Å": {"Pd–Bi": 2.75, "Pt–Bi": 2.8}, "neighbours": {"Pd": "6 Bi at 2.75 Å [octahedron, angles 84 to 92°]", "Pt": "6 Bi at 2.80 Å [octahedron, angles 78 to 102°]", "Bi": "2 Pd at 2.75 Å, 1 Pt at 2.80 Å and 1 Bi at 3.23 Å"}, "lowest_mixture_of_other_formulas": [{"formula": "PdBi2", "space_group": "Fm-3m", "share_of_atoms": 0.667, "formation_energy_eV_per_atom": -0.222, "structure_is_from": "Alexandria"}, {"formula": "PtBi2", "space_group": "Pbca", "share_of_atoms": 0.333, "formation_energy_eV_per_atom": -0.274, "structure_is_from": "the Materials Project"}], "energy_above_that_mixture_meV_per_atom": 68}, "notes_on_the_results": {"notes": ["The values with spin–orbit coupling rest on a further run, with no atom moved. All the others leave it out. In our tests on four compounds of Pb, formation energies lay 0.12 eV per atom below measured enthalpies on average without the coupling, and 0.03 below with it. The coupling's change in the states at the Fermi level is only rough, above all near a band's edge, since its tetrahedra aren't corrected for the bands' curvature.", "The PdBi₂ in the mixture lies 8 meV per atom below a measured form, which is in space group C2/m (COD 9012855).", "No lower state came from starting with parallel spins."], "on_the_method": {"known_error": "On compounds with a large volume per atom in our tests, it missed measured formation enthalpies by 0.06 eV per atom and volumes by 1.7% on average. Its competing phases and elements may have used any of our builds. Put on one zero, their energies agreed within 0.13 meV per atom in nine of ten, but about one magnetic run in fifty ended in another state."}}, "run_times": {"relaxation_and_ground_state": ["The learned potential PET-MAD, first guess at the structure, which DFT may not use (9 atoms): 14 s on 4 vCPUs (AMD EPYC).", "r²SCAN+rVV10 single point, 5 runs (9 atoms): from 9 s (175 k-points, light settings) to 26 s (4×4×4 k-mesh, spin-polarised) on 4 vCPUs (Intel Xeon), summing to 87 s.", "r²SCAN+rVV10 relaxation (9 atoms, 162 k-points, 6 steps): 8 s on 16 vCPUs (AMD EPYC).", "r²SCAN+rVV10 single point with band energies (9 atoms, 252 k-points, bands at 138 k-points): 11 s on 16 vCPUs (AMD EPYC).", "r²SCAN+rVV10 single point with density of states (9 atoms, 96 k-points, 768-point k-mesh for the density of states): 14 s on 16 vCPUs (Intel Xeon).", "r²SCAN+rVV10+SOC single point with density of states (9 atoms, 96 k-points, 768-point k-mesh for the density of states): 19 s on 16 vCPUs (AMD EPYC).", "Together these used 21 vCPU-minutes."]}}